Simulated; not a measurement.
{"formula": "Mg5Zn", "space_group": "Amm2", "property": "optical response and colour of a metal", "method": {"name": "r²SCAN", "program": "dft", "known_error": "In our tests on 21 metals, its reflectance near 633 nm missed the measured one by 4 percentage points in the median, but by 19 to 28 in copper, TiN and AuAl₂, and in an earlier test by 38 in VN."}, "notes": ["The spectrum is that of independent particles, without local fields or spin–orbit coupling. The free electrons' damping isn't calculated, but taken as 0.1 eV. The transitions between bands are smeared by 0.1 eV, and their lifetimes, which would smooth peaks and dips, are left out.", "A reflectance is a flat surface's at normal incidence, and the colour is that of its mirror reflection in daylight. They and ε are means over polarisations. The film is free-standing and has that mean ε, and the sunlight is AM1.5G. The sphere is far smaller than the wavelength, and a value for a range is a mean over photon energy.", "The lowest plasmon is taken as the first energy at which ε₁ rises through zero with an ε₂ under 2, or under 5 if that zero is sharp. The strongest peak of energy loss can lie far higher. Over 8 eV ε₁ often grazes zero, so the plasmon can be many eV wide, and another zero could have counted. Its energy hasn't been tested against measurement."], "values": {"unscreened_plasma_energy_of_free_electrons_eV": 6.44, "least_unscreened_plasma_energy_over_polarisations_eV": 5.98, "polarisation_of_plasmon_and_onset": "along a", "lowest_plasmon_eV": 11.13, "interband_onset_eV": null, "reflectance_percent": {"450 nm": 91, "550 nm": 91, "633 nm": 90, "650 nm": 90}, "permittivity_at_633_nm": {"ε1": -36, "ε2": 13}, "interband_ε2": {"0.5 eV": 102, "0.75 eV": 114, "1 eV": 111, "1.25 eV": 60, "1.5 eV": 34, "2 eV": 11, "3 eV": 2.8, "5 eV": 0.55}, "plasmonic_quality_−ε1/ε2_at_633_nm": 2.9, "colour_CIELAB": {"L*": 96, "a*": 0, "b*": 0, "C*": 0}, "sunlight_absorbed_by_an_opaque_piece_percent": 12, "daylight_through_a_10_nm_film_percent": 20, "width_of_hyperbolic_range_eV": 0.0, "absorption_of_a_small_sphere_in_water_um2_per_um3": {"400 to 700 nm": 4.2, "700 to 1350 nm": 1.1}, "mean_interband_ε2_from_800_to_2500_nm": 85}, "structure": {"cell": {"a": 4.974, "b": 3.15, "c": 15.918}, "sites": [["Mg", "2a", 0, 0, 0], ["Mg", "2a", 0, 0, 0.3278], ["Mg", "2a", 0, 0, 0.66], ["Mg", "2b", 0.5, 0, 0.2087], ["Mg", "2b", 0.5, 0, 0.8901], ["Zn", "2b", 0.5, 0, 0.5507]], "relaxed_in": "r²SCAN", "starting_structure": "a calculated one from the Materials Project"}, "ground_state": {"method": "r²SCAN", "program": "dft", "energy_above_hull_meV_per_atom": 46, "magnetic_order": "none"}, "notes_on_the_results": {"notes": ["The free electrons' plasma energy is 6.44 eV (7.0 along a, 6.2 along b and 6.0 along c). The plasmon is given for light polarised along a, where the crystal conducts best. With the transitions between bands, the lowest plasmon lies at 11.13 eV, where that polarisation's ε₁ rises through zero and ε₂, with the free electrons' part, is 0.13.", "For light polarised along a, the ε₂ of the transitions between bands is already over 1 at 0.3 eV, the lowest energy that is looked at, so no onset is given. But it falls under 1 higher up. Counting only energies below 5 eV, it stays there longest from 4.06 eV, and that stretch lasts up to 19 eV, as far as is looked. A clear window, in which it stays under 1 just above the plasmon, is looked for only where the plasmon lies under 5 eV.", "The absorption of a small sphere of it in water has no strong, clear peak between 0.5 and 5 eV, but rises to 277 μm² per μm³ by 5 eV. The sphere's plasmon needs ε₁ near −3.5 and a small ε₂.", "From 0.81 eV to 0.91 eV, ε₁ is negative for one polarisation and positive for another. But to count as hyperbolic it has to be larger in size than ε₂ in both, and no such range is 0.05 eV wide. Within that stretch it comes nearest at 0.88 eV, where ε is −54 + 142i along a, −91 + 118i along b and 7.9 + 127i along c."]}, "run_times": {"this_property": ["r²SCAN single point with independent-particle optics (6 atoms, 480 k-points, 240-point k-mesh for the optics, 70 bands, k·p interpolation between the k-points): 1.7 min on 4 vCPUs (Intel Xeon)."]}}